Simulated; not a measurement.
{"formula": "SrAl2O4", "space_group": "P2_1", "property": "point defect", "of": {"defect": "Pr on Sr's site", "site": ["Sr", "2a", 0.199, 0, 0.0303]}, "method": {"name": "HSE06 supercell at one k-point, with the atoms held where r²SCAN left them after a search in PBEsol, and corrected for its size, with the 4f electrons of Pr held in the core, as many as Pr³⁺ has", "program": "VASP 6.6.1, with our DFT code for the band gap and the permittivities, and pydefect 0.10.1 for the correction", "known_error": "This sort of defect wasn't checked systematically, but donors' levels deeper than 0.1 eV were 0.3 eV from measured ones on average, and anion vacancies' 0.5 eV; any level at which the 4f shell of Pr gains or loses an electron is missing, and so is any charge that needs one."}, "notes": ["Only the nearest neighbours are listed, so longer bonds may be left out.", "The remaining notes are on the crystal's structure and ground state.", "The gap in r²SCAN is typically 20 to 30% too narrow, by our tests."], "caution": "Some of these results are doubtful; see the notes after them.", "structure": {"cell": {"a": 5.164, "b": 8.808, "c": 8.445, "beta": 93.5}, "sites": [["Sr", "2a", 0.199, 0, 0.0303], ["Sr", "2a", 0.2516, 0.9929, 0.4898], ["Al", "2a", 0.2, 0.323, 0.32], ["Al", "2a", 0.2222, 0.3247, 0.7082], ["Al", "2a", 0.2713, 0.6547, 0.2], ["Al", "2a", 0.2883, 0.662, 0.8099], ["O", "2a", 0.0623, 0.1985, 0.8287], ["O", "2a", 0.0979, 0.8276, 0.7941], ["O", "2a", 0.1016, 0.5093, 0.7322], ["O", "2a", 0.1181, 0.275, 0.5131], ["O", "2a", 0.3439, 0.5027, 0.3282], ["O", "2a", 0.3541, 0.6064, 0.0082], ["O", "2a", 0.4083, 0.1769, 0.2687], ["O", "2a", 0.4369, 0.8218, 0.2639]], "relaxed_in": "r²SCAN", "starting_structure": "a measured one from the Crystallography Open Database"}, "values": {"host_band_gap_eV": 5.95, "stable_charges": [1, 0], "further_charges_may_be_stable": true, "transition_levels": [{"charges": "+1/0", "above_valence_band_eV": null, "below_conduction_band_eV": null}]}, "ground_state": {"method": "r²SCAN", "program": "our DFT code", "energy_above_hull_meV_per_atom": 0, "magnetic_order": "none"}, "notes_on_the_results": {"notes": ["Charges from +1 to −1 were calculated, in a supercell of 56 atoms whose images lie 9.6 Å apart. There, at one mean-value k-point, away from Γ, VASP relaxed ten defect structures with PBEsol, and then, with r²SCAN, the best at each charge that the defect held. A relaxation stops, often at its first step in the second functional, once it is predicted to gain under 4 meV more in the first or 8 meV in the second, and that gain is counted. One that runs out of steps may have up to 50 meV left. The size correction (after Kumagai and Oba) uses a static permittivity of 7.1 to 10.6 by axis. Of two sites it is on the one that is lowest at a charge of +1, by 0.15 eV in PBEsol. Its other charges were started only there, and on another site its levels may differ.", "VASP then ran HSE06 on two of the defect's structures and on the perfect cell, with the atoms held. Those are the states that were stable in r²SCAN or might become so, and the hybrid hasn't tested any other charge. The valence-band top is the perfect cell's highest level, moved by r²SCAN's step from its k-point to the true top, and the gap of 6.0 eV is HSE06's by our DFT code.", "As the Fermi level rises through the gap, the defect's charge goes from +1 to 0. (+1/0) isn't settled: at a charge of 0, the study in r²SCAN, with self-interaction taken out, traps its electron, and the hybrid binds it less than that study does, and by under 0.6 eV if at all, on a structure from that study. It isn't known whether the defect can turn negative.", "Counting from the valence-band top, the study from r²SCAN's energies, in the same gap, has (+1/0) at 5.05 eV. That study's energy at a charge of 0 isn't plain r²SCAN's, whose self-interaction tends to spread a carrier. The trapped electron's energy is taken from its orbital, as calculated in the same structure without that carrier.", "At a charge of +1, it has 8 O at 2.46 to 2.96 Å, where Sr had 7 O at 2.51 to 3.00 Å.", "With self-interaction taken out, the study in r²SCAN traps an electron 0.90 eV from the conduction-band bottom, at a charge of 0. Methods can differ by half an eV or more on such a carrier, even on one structure.", "The 4f electrons of Pr are held in the core, so any band edge, level or trapping that they would bring is left out. At a charge of −1 the extra electrons spread widely from each of the search's usual starting structures that settled in PBEsol, whose conduction band lies too low. So four distorted starting structures were relaxed again at a k-point where that band lies 1.03 eV higher. The lowest structure that kept those electrons localised was relaxed in r²SCAN at the usual k-point, and kept them there too.", "These further numbers aren't settled. A state at a charge of 0 isn't counted, since a carrier is bound less than in r²SCAN with its self-interaction taken out. If it is counted, then by HSE06's own states, at +1 and 0, (+1/0) lies 0.24 eV below the conduction-band bottom.", "No starting structure put a second electron into the first one's distortion, so a state with two may lie lower than any here, which would deepen its level or add one.", "HSE06 often makes so wide a gap too narrow, by a few tenths of an eV or, in the widest, by over 2 eV, so levels may lie further from one edge or both than is given, and one just inside the true gap may be missed."]}, "run_times": {"this_property": ["Our DFT code, r²SCAN single point (28 atoms, 24 k-points): 19 s on 4 vCPUs (AMD EPYC).", "Our DFT code, HSE06 single point with band energies (28 atoms, 16 k-points, bands at 1 k-point): 72 s on 16 vCPUs (AMD EPYC).", "Our DFT code, r²SCAN single point with band energies (28 atoms, 54 k-points, bands at 4 k-points): 8 s on 16 vCPUs (AMD EPYC).", "Our DFT code, r²SCAN DFPT Γ-point phonons, permittivity and Born charges with their ground state (28 atoms, 24 k-points, further k-points of its own for the field's response): 69 s on 16 vCPUs (AMD EPYC).", "pydefect, finite-size charge corrections, 15 runs: 2 to 4 s each on 4 vCPUs (AMD EPYC), summing to 41 s.", "Its runs, timed or not, include those on the perfect crystal, and the semilocal search for the defect's structures."]}}